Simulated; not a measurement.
{"formula": "C14H9F5N2O2", "space_group": "P2_1", "property": "band gap", "method": {"name": "HSE06, without phonons or spin–orbit coupling, but for the values that name the coupling", "program": "dft", "known_error": "In our tests on crystals of molecules or rare-gas atoms, HSE06's gap was 2 to 4.6 eV narrower than our G₀W₀'s and 3.8 narrower than one measured band gap, though 0.3 above one edge of absorption."}, "notes": ["Coordinates of k are in the reciprocal axes of the conventional cell."], "values": {"band_gap_eV": 4.87, "gap_type": "direct", "valence_top_at": "zone-boundary point k = (0, 0.5, 0)", "conduction_bottom_at": "zone-boundary point k = (0, 0.5, 0)", "least_direct_gap_eV": 4.87, "band_gap_with_spin_orbit_eV": 4.87}, "structure": {"cell": {"a": 7.205, "b": 5.932, "c": 14.503, "beta": 92.1}, "sites": [["C", "2a", 0.0691, 0, 0.2271], ["C", "2a", 0.1061, 0.149, 0.299], ["C", "2a", 0.1141, 0.0583, 0.1384], ["C", "2a", 0.1861, 0.3593, 0.285], ["C", "2a", 0.1966, 0.2646, 0.1223], ["C", "2a", 0.2268, 0.5249, 0.3613], ["C", "2a", 0.2319, 0.4115, 0.1949], ["C", "2a", 0.2805, 0.8933, 0.8534], ["C", "2a", 0.2909, 0.892, 0.7581], ["C", "2a", 0.3355, 0.7037, 0.904], ["C", "2a", 0.357, 0.7023, 0.7126], ["C", "2a", 0.3623, 0.7129, 0.6101], ["C", "2a", 0.4011, 0.5142, 0.859], ["C", "2a", 0.4128, 0.5127, 0.7635], ["H", "2a", 0.0287, 0.974, 0.5807], ["H", "2a", 0.1271, 0.6655, 0.4745], ["H", "2a", 0.229, 0.0413, 0.8882], ["H", "2a", 0.2504, 0.0381, 0.7174], ["H", "2a", 0.3265, 0.7031, 0.9784], ["H", "2a", 0.4433, 0.3664, 0.8983], ["H", "2a", 0.4635, 0.363, 0.7297], ["H", "2a", 0.448, 0.9508, 0.4006], ["H", "2a", 0.4813, 0.5827, 0.4975], ["O", "2a", 0.2621, 0.8496, 0.5658], ["O", "2a", 0.3751, 0.6312, 0.3628], ["N", "2a", 0.0987, 0.5495, 0.4241], ["N", "2a", 0.4784, 0.5756, 0.5674], ["F", "2a", 0.0106, 0.3018, 0.7574], ["F", "2a", 0.0634, 0.0816, 0.3835], ["F", "2a", 0.0797, 0.917, 0.0688], ["F", "2a", 0.2418, 0.3191, 0.0369], ["F", "2a", 0.3079, 0.6096, 0.1746]], "relaxed_in": "r²SCAN+rVV10", "starting_structure": "a measured one from the Crystallography Open Database"}, "ground_state": {"method": "r²SCAN+rVV10", "program": "dft", "energy_above_hull_meV_per_atom": 295, "band_gap_eV": 4.06, "magnetic_order": "none"}, "notes_on_the_results": {"notes": ["Spin–orbit coupling doesn't change the gap in r²SCAN on this structure, and so is taken not to change HSE06's.", "The remaining notes are on the crystal's structure and ground state.", "Its volume ends 5% smaller than in the measured structure from which it began. The calculation leaves out thermal and zero-point expansion."]}, "run_times": {"this_property": ["HSE06 single point with band energies (64 atoms, 8 k-points, bands at 4 k-points): 38 s on 16 vCPUs (AMD EPYC).", "r²SCAN single point, 2 runs (64 atoms): 16 s (18 k-points) and 28 s (64 k-points) on 16 vCPUs (AMD EPYC).", "r²SCAN single point with band energies, 3 runs (64 atoms, 18 k-points): from 19 s (bands at 15 k-points) to 32 s (bands at 36 k-points) on 16 vCPUs (AMD EPYC), summing to 83 s.", "r²SCAN+SOC single point with band energies (64 atoms, 18 k-points, with a search for the band edges over many further k-points): 2.9 min on 16 vCPUs (AMD EPYC).", "Together these used 90 vCPU-minutes.", "Of these, the runs added for a study of the band edges with spin–orbit coupling (methods run: r²SCAN, r²SCAN+SOC) used 80 vCPU-minutes.", "A calculation may also rest on runs that weren't added for it."]}}